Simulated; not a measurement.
{"formula": "Cs3Ca2NpS6", "space_group": "C2/m", "property": "Bader charges", "method": {"name": "r²SCAN+rVV10, with Bader's analysis of the density", "program": "our DFT code", "known_error": "In our tests on over 100 crystals, our DFT code's and VASP's mean charges of an element differed by 0.01 e in the median, and by about 0.3 e at most, in perchlorates, where our DFT code's match a calculation with all the electrons."}, "notes": ["A Bader charge is not an oxidation state: in a salt it's usually smaller, and in an alloy it also counts how the atoms share the space.", "Our own script averages the atoms' charges, and gives any maximum of the density on a bond between two like atoms of a non-metal or metalloid to those atoms.", "The values leave out spin–orbit coupling.", "The remaining notes are on the crystal's structure and ground state.", "A partly filled 5f shell has several states in r²SCAN, and a calculation can end in one that is up to 0.1 eV per atom above the lowest, with another gap and another ranking of the magnetic orders.", "The ground state's moments on neptunium are the spins alone, without the orbital moments that spin–orbit coupling brings. The real moments on neptunium, and their order, may be quite different, or they may vanish.", "r²SCAN puts the filled 5f levels of neptunium too high and the empty ones too low, so the real gap may be much wider than r²SCAN's.", "r²SCAN+rVV10 can choose the wrong magnetic order, or give one to a crystal that really has none."], "caution": "The crystal's structure or ground state is in some doubt; see the notes after the results.", "values": {"mean_charges_e": {"Cs": 0.78, "Ca": 1.52, "Np": 2.08, "S": -1.25}, "mean_basin_volumes_Å3": {"Cs": 35.5, "Ca": 13.7, "Np": 18.3, "S": 32.9}}, "structure": {"cell": {"a": 7.109, "b": 12.33, "c": 8.315, "beta": 106.53}, "sites": [["Cs", "2a", 0, 0, 0], ["Cs", "4g", 0, 0.3253, 0], ["Ca", "4h", 0, 0.1658, 0.5], ["Np", "2d", 0, 0.5, 0.5], ["S", "4i", 0.2529, 0, 0.6863], ["S", "8j", 0.2151, 0.3446, 0.6813]], "relaxed_in": "r²SCAN+rVV10", "starting_structure": "a calculated one from the Alexandria database"}, "ground_state": {"method": "r²SCAN+rVV10", "program": "our DFT code", "energy_above_hull_meV_per_atom": 15, "magnetic_order": "ferromagnetic", "kind_of_order_is_decided_in_this_method": false}, "notes_on_the_results": {"notes": ["The remaining notes are on the crystal's structure and ground state.", "The magnetic order is undecided, since the lowest states are too close to rank with confidence.", "The gap depends on the order: in r²SCAN+rVV10 and on the same k-points, another state, with opposed spins and no net moment, has a gap that is 0.08 eV wider.", "A distortion to a lower symmetry strains the crystal by up to 0.3% and shifts atoms by up to 0.01 Å, which is averaged out in the structure that is given."]}, "run_times": {"this_property": ["Our DFT code, r²SCAN+rVV10 single point with Bader charges (24 atoms, 64 k-points, spin-polarised): 1.9 min on 16 vCPUs (Intel Xeon)."]}}